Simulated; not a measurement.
{"material": "amorphous Nb₄₇Ti₃₈Si₁₅ oxide", "nominal_atomic_percent": {"Nb": 14.53, "O": 69.09, "Si": 4.64, "Ti": 11.75}, "how_its_cells_were_made": "The learned potential PET-MAD-S 1.6 cooled 6 melts of about 99 atoms (starting temperature 3300 to 4200 K) at 72 to 93 K/ps, with its pressure corrected to DFT's, to 45% of their starting temperature, and then to 300 K in a few ps. VASP, in r²SCAN+rVV10 without spin, then relaxed each glass's atoms and volume at 0 K. Springs kept the hot anions from pairing. So fast a quench leaves more disorder than a real glass has, and the composition may really crystallise or unmix.", "cell": "Number 4 of 6. One cell's values scatter about the glass's.", "atoms_in_the_cell": {"Nb": 14, "O": 67, "Si": 5, "Ti": 11}, "structure": {"method": "A learned potential's quench, last relaxed in r²SCAN+rVV10 by our DFT code.", "cubic_cell_side_angstrom": 11.053, "positions_angstrom": {"Nb": [[1.96, 3.96, 4.02], [4.23, 3.47, 9.67], [2.82, 10.86, 9.8], [3.58, 0.19, 6.07], [5.36, 6.26, 7.53], [10.26, 9.62, 1.96], [0.24, 1.44, 5.15], [9.76, 4.35, 3.46], [1.4, 8.11, 10.79], [8.11, 2.44, 5.94], [6.44, 6.9, 2.34], [1.67, 1.45, 1.71], [4.68, 9.06, 8.1], [10.97, 0.8, 10.12]], "O": [[1.21, 5.35, 8.51], [0.92, 3.29, 5.43], [9.87, 6.16, 4.16], [7.23, 6.11, 8.42], [2.91, 0.57, 0.7], [1.04, 7.32, 6.66], [8.04, 7.84, 2.45], [1.04, 10.2, 10.44], [6.55, 5.09, 6.44], [8.69, 4.27, 5.31], [4.36, 0.98, 4.46], [4.96, 7.95, 2.64], [10.21, 11.05, 4.55], [8.04, 9.53, 4.9], [7.24, 0.69, 9.78], [2.36, 3.72, 10.1], [6.07, 7.99, 6.82], [2.6, 3.15, 1.96], [6.29, 6.46, 0.52], [0.26, 1.95, 0.53], [3.98, 3.64, 4.27], [5.75, 5.05, 2.78], [3.0, 8.87, 9.96], [3.97, 1.57, 9.54], [7.23, 1.61, 7.34], [2.12, 5.44, 5.08], [4.31, 9.59, 6.04], [6.27, 3.07, 4.85], [4.78, 4.18, 0.22], [1.44, 1.09, 9.08], [3.03, 10.33, 7.93], [6.28, 10.2, 7.73], [9.84, 1.85, 6.34], [10.91, 4.57, 10.74], [9.05, 4.65, 1.72], [7.04, 6.42, 4.22], [2.62, 8.02, 4.35], [10.79, 8.27, 0.75], [4.86, 10.42, 9.62], [8.46, 7.39, 6.15], [0.51, 4.52, 2.93], [7.58, 8.78, 10.33], [1.86, 6.25, 10.87], [1.66, 0.51, 5.97], [6.07, 2.8, 9.22], [7.79, 1.04, 4.66], [1.53, 1.76, 3.62], [0.61, 10.82, 2.09], [8.65, 10.62, 2.51], [9.58, 1.32, 9.03], [10.24, 8.65, 3.52], [4.51, 6.07, 5.6], [8.81, 9.61, 7.97], [3.18, 5.57, 2.55], [0.39, 7.74, 9.17], [5.4, 7.54, 9.17], [9.65, 10.55, 10.92], [8.77, 6.15, 10.6], [9.95, 2.56, 3.77], [9.98, 6.03, 7.68], [2.29, 8.28, 1.49], [8.53, 3.49, 10.51], [4.39, 4.81, 8.35], [3.65, 7.42, 7.46], [8.47, 3.71, 7.75], [5.21, 2.47, 2.42], [4.6, 1.29, 7.11]], "Si": [[8.65, 10.84, 4.11], [1.29, 4.95, 10.08], [0.39, 6.66, 7.97], [5.04, 2.36, 4.02], [9.34, 4.75, 0.1]], "Ti": [[7.66, 9.0, 6.69], [7.99, 2.5, 9.11], [4.31, 4.06, 1.97], [8.33, 10.25, 9.64], [2.64, 7.03, 5.84], [8.46, 5.43, 7.02], [7.22, 7.02, 10.11], [8.8, 7.56, 4.24], [3.17, 7.4, 2.73], [5.68, 0.88, 8.67], [5.77, 5.07, 4.76]]}}, "density": {"method": "The volume that VASP's r²SCAN+rVV10 gave after the learned potential's quench.", "known_error": "It was 4% from the measured density (root mean square) in 45 oxide glasses and dense films.", "g_per_cm3": 3.74}, "thermal_conductivity": {"method": "Calculated by the harmonic theory of Allen and Feldman, in r²SCAN+rVV10 without spin, by our plane-wave PAW DFT code. That relaxed the cell's atoms again at its volume, to 0.003 eV/Å, and found its force constants by perturbation theory, at 500 eV and Γ. They were interpolated to 4×4×4 wavevectors, with the long-ranged forces of the Born charges. A mode's diffusivity sums its couplings to the others by the heat flux, and we gave that sum's delta function a Gaussian's standard deviation of 1.3 meV, which is four spacings of the lower half of the modes. The modes have Bose–Einstein statistics, and the structure is frozen at every temperature. Anharmonicity, the long free paths of sound waves, any electrons' heat and a film's interfaces are left out.", "known_error": "It usually reads low, and it failed its check on films. For about 55 bulk oxide glasses at room temperature, it gave a median 0.8 of the measured value, and 0.65 to 1.1 for eight in ten. About a quarter of those were measured as diffusivities, which we multiplied by our own heat capacities. For 19 oxide and nitride films the median was 0.8 too, but that range was 0.5 to 1.6, and it predicted the changes between one laboratory's films no better than assuming none. In–Zn and In–Ga–Zn oxides read 0.45 to 0.75, and no oxide of Hf or Zr could be checked. Other temperatures are nearly unchecked, and the cold values can be much lower still, as Si₃N₄'s was at 100 K.", "at_300_k_w_per_m_k": 0.787, "along_x_y_and_z_at_300_k_w_per_m_k": [0.81, 0.784, 0.765], "by_temperature_w_per_m_k": {"100 K": 0.383, "150 K": 0.534, "200 K": 0.644, "250 K": 0.726, "300 K": 0.787, "400 K": 0.867, "500 K": 0.915, "600 K": 0.945}}, "dielectric_response": {"method": "Perturbation theory in r²SCAN+rVV10 by our DFT code, on a shifted 2×2×2 mesh, with the ions' part from the harmonic modes at Γ. One soft mode can dominate that part in a cell.", "known_error": "These weren't themselves checked against measurements. In 356 oxide cells both constants were a median 2% above those of a method in VASP, whose static constant erred by about 25% against measured oxides. That one was 1.6 to 1.8 times too high for five of nine films with much La or Zr, and only 0.4 to 0.6 of the four highest measured constants, those of Nb₂O₅, SrTa₂O₆, LaLuO₃ and a bismuth borate.", "electronic_dielectric_constant": 4.29, "static_dielectric_constant": 18.9, "mean_born_charges_e": {"Nb": 6.01, "O": -2.4, "Si": 4.06, "Ti": 5.12}}, "run_times": ["r²SCAN+rVV10 relaxation, perturbation theory with a field and Allen–Feldman sums in our DFT code (97 atoms): 480 s on 16 vCPUs (AMD EPYC)."]}